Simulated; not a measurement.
{"formula": "Y4SnSb2", "space_group": "I-42d", "property": "electric field gradients and quadrupole couplings", "method": {"name": "r²SCAN+rVV10", "program": "dft", "known_error": "In our tests on 74 crystals, none a known magnet or with a U, 83 quadrupole couplings lay typically 10% from the measured ones, but small ones can be far off, and in four salts with nearly degenerate d orbitals Fe's Mössbauer splittings were mostly 1.6 to 3 times too large."}, "notes": ["The gradients are for atoms at rest. Vzz is the tensor's principal value of largest size. A coupling is the size of eQVzz/h, for the isotope's tabulated quadrupole moment Q (Stone, IAEA, INDC(NDS)-0833, 2021).", "Spin–orbit coupling is left out, which can move the gradients at and beside Sn and Sb. In our tests it moved some heavy elements' by next to nothing, and Bi's in Bi₂Se₃ by over half.", "The gradients are those of the magnetic state, whose order, uneven filling of the orbitals or slight distortion can give a site a gradient or an asymmetry that the structure's symmetry forbids. Where it makes a site's atoms differ, the largest is given. An NQR line leaves out the hyperfine field of that order, which would split it."], "caution": "Some of these results are doubtful; see the notes after them.", "values": {"sites": {"Y": {"Vzz_1e21_V_per_m2": 1.21, "asymmetry": 0.32}, "Sn": {"Vzz_1e21_V_per_m2": 5.86, "asymmetry": 0.0}, "Sb": {"Vzz_1e21_V_per_m2": 8.5, "asymmetry": 0.1, "Vzz_axis": "at right angles to c", "isotope": "121Sb", "quadrupole_coupling_size_MHz": 112, "highest_NQR_line_MHz": 33.4}}}, "structure": {"cell": {"a": 9.203, "c": 9.229}, "sites": [["Y", "16e", 0.0713, 0.1789, 0.3025], ["Sn", "4a", 0, 0, 0], ["Sb", "8d", 0.3765, 0.25, 0.125]], "relaxed_in": "r²SCAN+rVV10", "starting_structure": "a guess, made by putting other elements into another crystal's structure, and relaxing or resizing it with learned potentials"}, "ground_state": {"method": "r²SCAN+rVV10", "program": "dft", "energy_above_hull_meV_per_atom": 45, "magnetic_order": "ferromagnetic"}, "notes_on_the_results": {"notes": ["Among the atoms of Sb, Vzz lies along 2 different directions.", "By Löwdin's projections, Sb's p orbital along the axis of Vzz holds 1.27 electrons, and the two across it 1.32 each on average. These counts move charge from anions to cations, so they compare only between sites with like neighbours, and to about 0.03 electron. In our tests an imbalance of under 0.2 electron followed the gradient poorly.", "At Y and Sn, a coarser mesh of k-points may change the gradient by up to a quarter, or by 0.04 × 10²¹ V/m² where it is small.", "The remaining notes are on the crystal's structure and ground state.", "DFT often gives a metal weak moments that the real one lacks, so this one's may not be real."]}, "run_times": {"this_property": ["r²SCAN+rVV10 single point with electric field gradients, 2 runs (14 atoms, spin-polarised): 66 s (256 k-points) and 95 s (8×8×8 k-mesh) on 16 vCPUs (AMD EPYC).", "r²SCAN+rVV10 single point (14 atoms, 256 k-points, spin-polarised): 83 s on 16 vCPUs (Intel Xeon).", "Together these used 65 vCPU-minutes."]}}